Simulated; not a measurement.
{"material": "amorphous Ga₂₆S₇₄", "family": "selector and phase-change alloys", "design": {"base": "S", "second": "Ga", "second_percent": 26, "third": null, "third_percent": 0, "fourth": null, "fourth_percent": 0}, "nominal_atomic_percent": {"Ga": 26.0, "S": 74.0}, "method": "One cell of this glass. A learned potential (a NEP) made a melt of about 100 atoms at 1400 K. The DFT code then cooled it on r²SCAN+rVV10's own forces, from 1200 to 300 K at 14 K/ps under 0.3 GPa, at Γ, with large-core PAW datasets, a cutoff of 300 eV, a smearing of 0.15 eV, steps of 7 fs and a loose convergence of the electrons. It then relaxed the atoms and the volume at 0 K, with its usual datasets. One cell's values scatter about the glass's. The load was chosen to bring six trial glasses near their measured densities when a learned potential cooled them. So fast a quench leaves more disorder than a real glass has, and the composition may really crystallise or unmix. The DFT code calculated the cells in r²SCAN+rVV10 at Γ, without spin. A cell counts as relaxed if no force is over 0.15 eV/Å. A learned potential proposes how the ions follow a strain or a field, and directions in which it slides are pinned. That can leave one cell's modulus a fifth too high. The moduli are Voigt's averages, an upper bound. Neighbours are counted within 0.4 Å of the sum of their covalent radii but not across four-membered rings, and their means are over the atoms. The mean bond length averages each kind of bond's median. The formation energy is from the elements' crystals, in the same build and at the same cutoff but on their own k-meshes, with no correction. The electrons' responses are plain r²SCAN's. ε∞ and the Born charges are by perturbation theory, on a shifted 2×2×2 mesh. The spectrum is the DFT code's, of independent electrons on a 2×2×2 mesh, with the empty bands raised by HSE06's shift. Tauc's line is fitted where α is 100,000 to 400,000 per cm. The index is at 1550 nm, from that spectrum alone. The index leaves out the defects' absorption, below the Tauc gap or under 0.25 eV in r²SCAN. From that cut up to the foot of the range of Tauc's fit, or to 0.2 eV above the cut if that is higher, ε₂ is capped by a curve of Tauc's form, (1 − cut/E)², which is scaled to meet the spectrum there, so that ε₂ falls to zero with no step. That shape is a choice. The cut, and the share of ε₂ that the cap keeps, are the whole glass's. A nearly gapless cell's index can be a fifth from the others'.", "check_against_measurements": "None of these values has been checked against measurements.", "atoms_in_the_cell": {"Ga": 26, "S": 74}, "density_g_per_cm3": 2.787, "youngs_modulus_gpa": null, "mean_coordination": 2.78, "mean_bond_length_angstrom": 2.251, "formation_energy_ev_per_atom": -0.391, "static_dielectric_constant": 8.072, "refractive_index": 2.155, "tauc_gap_ev": 2.349, "bulk_modulus_gpa": null, "shear_modulus_gpa": null, "electronic_dielectric_constant": 5.006, "hse06_gap_between_levels_at_gamma_ev": 1.36, "failures": [], "structure_relaxed_by_dft": {"cubic_cell_side_angstrom": 13.56, "positions_angstrom": {"Ga": [[10.356, 8.875, 2.556], [2.098, 3.208, 11.641], [12.964, 0.428, 7.93], [1.733, 10.449, 1.285], [3.991, 4.793, 9.016], [6.837, 7.121, 8.57], [7.522, 8.066, 4.081], [9.451, 1.387, 10.202], [10.039, 6.167, 0.212], [2.223, 1.649, 8.405], [0.181, 9.913, 3.971], [11.979, 11.695, 2.101], [6.97, 2.29, 2.452], [6.865, 13.13, 3.993], [9.072, 8.82, 6.534], [4.232, 8.349, 9.682], [5.511, 6.377, 11.784], [4.582, 13.035, 1.626], [5.015, 9.904, 6.409], [7.413, 8.601, 0.062], [6.584, 5.188, 0.654], [9.48, 12.244, 8.264], [4.295, 1.051, 4.377], [3.958, 2.812, 0.732], [8.099, 3.427, 8.367], [12.845, 8.443, 0.677]], "S": [[4.628, 11.852, 7.474], [8.894, 0.316, 12.092], [9.523, 3.589, 10.054], [2.711, 5.045, 7.15], [8.969, 3.114, 1.771], [12.881, 3.583, 9.526], [2.76, 4.442, 13.388], [0.996, 8.521, 2.287], [0.703, 11.907, 2.769], [11.153, 4.587, 12.613], [2.925, 1.897, 6.089], [0.603, 8.364, 12.432], [13.011, 4.439, 13.514], [3.186, 1.196, 2.298], [4.092, 10.729, 1.496], [8.106, 9.248, 2.194], [6.535, 10.614, 12.909], [8.84, 12.213, 4.462], [3.471, 9.605, 4.737], [8.572, 4.233, 6.311], [4.899, 7.9, 7.533], [10.581, 13.442, 1.849], [5.397, 3.907, 2.139], [3.15, 10.249, 10.014], [5.55, 7.232, 0.413], [8.306, 11.356, 9.978], [3.457, 6.348, 10.648], [4.33, 6.743, 3.482], [11.56, 9.674, 8.763], [4.527, 10.305, 13.008], [3.091, 7.576, 4.831], [12.882, 2.989, 1.365], [0.085, 2.753, 7.768], [3.64, 2.652, 9.855], [11.489, 6.971, 1.842], [9.998, 0.246, 3.799], [8.98, 7.543, 8.333], [0.036, 8.652, 5.895], [9.082, 7.681, 12.468], [10.596, 10.56, 7.071], [5.231, 1.771, 12.687], [8.221, 0.109, 7.007], [6.845, 0.083, 1.696], [6.617, 4.479, 12.108], [6.163, 6.321, 4.39], [11.881, 4.907, 6.427], [0.639, 3.01, 4.291], [11.657, 5.452, 8.249], [6.226, 4.903, 8.512], [11.443, 10.387, 3.915], [1.314, 13.306, 8.949], [11.145, 13.547, 9.262], [7.53, 1.165, 8.7], [11.343, 10.153, 0.55], [6.346, 8.14, 10.592], [13.31, 13.42, 5.749], [1.476, 1.196, 12.583], [13.377, 10.508, 8.652], [3.824, 3.844, 5.964], [4.709, 12.398, 4.274], [0.774, 4.707, 10.371], [6.458, 1.804, 4.682], [4.583, 13.399, 12.759], [12.858, 4.03, 3.218], [12.7, 1.422, 4.616], [1.097, 10.38, 12.683], [8.571, 5.169, 1.845], [2.69, 13.337, 11.782], [4.841, 11.329, 9.452], [9.422, 11.934, 11.61], [10.382, 3.448, 5.868], [7.204, 9.848, 5.574], [9.66, 7.555, 4.729], [1.087, 9.205, 7.514]]}}, "notes_on_the_results": {"why_null": "Values of youngs_modulus_gpa, bulk_modulus_gpa and shear_modulus_gpa that aren't known to be sound are left out."}, "run_times": ["melt and quench on a learned NEP in LAMMPS, and an anneal on PET-MAD-S 1.6, of which only 4 hot melts are used here, 6 runs (100 atoms): 1,273 to 1,615 s each on 4 vCPUs (AMD EPYC).", "r²SCAN+rVV10 dynamics in the DFT code, for one of a quench's four stages, 16 runs (100 atoms): 248 to 459 s each on one H100.", "r²SCAN+rVV10 relaxation, 4 runs (100 atoms): 29 to 40 s each on 8 vCPUs (AMD EPYC).", "r²SCAN optical spectrum and HSE06 levels in the DFT code, 4 runs (100 atoms): 99 to 242 s each on 16 vCPUs (Intel Xeon).", "r²SCAN+rVV10 elastic constants in the DFT code, with the ions' moves proposed by the learned potential PET-MAD-S 1.6, 4 runs (100 atoms): 215 to 402 s each on 16 vCPUs (AMD EPYC, Intel Xeon).", "r²SCAN response to a field in the DFT code, 3 runs (100 atoms): 13 to 22 s each on one H100.", "r²SCAN+rVV10 force constants in the DFT code, along moves proposed by the learned potential PET-MAD-S 1.6, 3 runs (100 atoms): 173 to 277 s each on 16 vCPUs (AMD EPYC, Intel Xeon)."]}